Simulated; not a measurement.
{"formula": "Rb2TlInO4", "space_group": "P2/m", "property": "orbital make-up of the electronic states", "method": {"name": "r²SCAN, with Löwdin's projections of the states", "program": "our DFT code", "known_error": "In our tests on 61 crystals, our DFT code and VASP agreed within 0.05 eV on a centre and 1 point on a share nine times in ten, but another choice of orbitals often changes a share by 10 to 60% of itself, and typically moves a centre by 0.1 eV, or by 0.3 for an early metal's d and 0.7 for a metal's p."}, "notes": ["Our DFT code projects the states on free atoms' orbitals, made orthogonal by Löwdin's method, and our own script averages over energy, so counts and shares are approximate.", "A shell's centre is the mean energy of the middle 80% of its filled states, over all its element's atoms, and its marks are the means around their 10% and 90% points. Its count includes its share of the bonds, so a formally empty shell has one too.", "What a shell has below the lowest energy that is counted, as in the 2s bands of N, O and F, is left out, so its count can be short.", "Energies are from the valence-band top, and states are counted down to −12 eV, or −17 for Rb 4p, Tl 6s and In 5s. A shell may have gaps between its marks, so its centre is a mean and needn't be a level. Weight in a distant band can pull a mark far out, and the centre too.", "The shares of the highest filled and the lowest empty state are means over any states that are degenerate with them. Those within 0.3 eV can differ, since a flatter band nearby can outweigh that state.", "These states are calculated without spin–orbit coupling, which would split In 5p, Rb 4p and Tl 6p.", "The remaining notes are on the crystal's structure and ground state.", "The gap of an oxide of Zn, Cd, In or tetravalent Sn in r²SCAN is often half the real one."], "caution": "Some of these results are doubtful; see the notes after them.", "values": {"filled_shells": {"Rb 4p": {"electrons_per_atom": 5.9, "centre_eV": -10.11, "lower_mark_eV": -11.0, "upper_mark_eV": -9.5}, "Tl 6s": {"electrons_per_atom": 0.8, "centre_eV": -4.87, "lower_mark_eV": -5.0, "upper_mark_eV": -4.4}, "Tl 6p": {"electrons_per_atom": 0.8, "centre_eV": -2.31, "lower_mark_eV": -4.7, "upper_mark_eV": -1.2}, "In 5s": {"electrons_per_atom": 0.6, "centre_eV": -4.08, "lower_mark_eV": -4.6, "upper_mark_eV": -3.6}, "In 5p": {"electrons_per_atom": 0.8, "centre_eV": -2.38, "lower_mark_eV": -5.0, "upper_mark_eV": -1.3}, "O 2p": {"electrons_per_atom": 5.0, "centre_eV": -1.51, "lower_mark_eV": -4.0, "upper_mark_eV": -0.3}}, "shares_within_0.3_eV_of_the_valence_band_top_percent": {"O 2p": 93, "the rest": 7}, "shares_within_0.3_eV_of_the_conduction_band_bottom_percent": {"O 2p": 29, "Tl 6s": 16, "In 5s": 5, "the rest": 50}, "shares_of_the_highest_filled_state_percent": {"O 2p": 94, "the rest": 6}, "shares_of_the_lowest_empty_state_percent": {"O 2p": 24, "Tl 6s": 15, "In 5s": 5, "the rest": 55}}, "structure": {"cell": {"a": 5.921, "b": 3.409, "c": 6.698, "beta": 107.09}, "sites": [["Rb", "1a", 0, 0, 0], ["Rb", "1e", 0.5, 0.5, 0], ["Tl", "1f", 0, 0.5, 0.5], ["In", "1g", 0.5, 0, 0.5], ["O", "2m", 0.2382, 0, 0.6806], ["O", "2n", 0.2844, 0.5, 0.3218]], "relaxed_in": "r²SCAN", "starting_structure": "a calculated one from the Alexandria database"}, "ground_state": {"method": "r²SCAN", "program": "our DFT code", "energy_above_hull_meV_per_atom": 5, "magnetic_order": "none"}, "notes_on_the_results": {"notes": ["The highest energy at which Rb 4p holds most of the states is −9.79 eV, with no empty range between that and the next filled states.", "The rest of the states lies in shells that aren't named, such as most elements' outer s, or in no orbital, as between the atoms. At the conduction-band bottom it is so large that the named shells are a poor description. Most metals' empty p shells aren't projected on, so their neighbours' counts and shares take in part of that weight."]}, "run_times": {"this_property": ["Our DFT code, r²SCAN single point with density of states (8 atoms, 160 k-points, 1,440-point k-mesh for the density of states): 21 s on 16 vCPUs (Intel Xeon)."]}}